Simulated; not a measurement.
{"formula": "ScTiFe2", "space_group": "P4/mmm", "property": "orbital make-up of the electronic states", "method": {"name": "r²SCAN, with Löwdin's projections of the states", "program": "our DFT code", "known_error": "In our tests on 61 crystals, our DFT code and VASP agreed within 0.05 eV on a centre and 1 point on a share nine times in ten, but another choice of orbitals often changes a share by 10 to 60% of itself, and typically moves a centre by 0.1 eV, or by 0.3 for an early metal's d and 0.7 for a metal's p."}, "notes": ["Our DFT code projects the states on free atoms' orbitals, made orthogonal by Löwdin's method, and our own script averages over energy, so counts and shares are approximate.", "A shell's centre is the mean energy of the middle 80% of its filled states, over all its element's atoms, and its marks are the means around their 10% and 90% points. Its count includes its share of the bonds, so a formally empty shell has one too.", "Energies are from the Fermi level, and states are counted down to −12 eV, or −17 for Sc 3d and Ti 3d. A shell may have gaps between its marks, so its centre is a mean and needn't be a level. Weight in a distant band can pull a mark far out, and the centre too.", "Densities of states are of both spins, and are converged to about 5%, except beside narrow peaks and in dips. Those at the Fermi level are averaged over about 0.1 eV, so beside a steep edge they take in its tail.", "The rest of the states lies in shells that aren't named, such as most elements' outer s, or in no orbital, as between the atoms. Most metals' empty p shells aren't projected on, so their neighbours' counts and shares take in part of that weight.", "The d shell of Sc is wide enough to take in part of the neighbours' states, so its weight in the filled states and at the Fermi level can be too high.", "The remaining notes are on the crystal's structure and ground state.", "r²SCAN puts the magnetic metals Cr, Fe and Co too low in energy beside many of their compounds, so one that has been made can seem unstable, most of all where that element is among its competing phases.", "r²SCAN can give a metal moments that are too large, or that the real one lacks, and can choose the wrong order."], "structure": {"cell": {"a": 3.149, "c": 6.207}, "sites": [["Sc", "1a", 0, 0, 0], ["Ti", "1b", 0, 0, 0.5], ["Fe", "2h", 0.5, 0.5, 0.2848]], "relaxed_in": "r²SCAN", "starting_structure": "a calculated one from the Alexandria database"}, "values": {"filled_shells": {"Sc 3d": {"electrons_per_atom": 2.0, "centre_eV": -1.56, "lower_mark_eV": -3.5, "upper_mark_eV": -0.3}, "Ti 3d": {"electrons_per_atom": 3.0, "centre_eV": -1.91, "lower_mark_eV": -3.6, "upper_mark_eV": -0.5}, "Fe 3d": {"electrons_per_atom": 6.8, "centre_eV": -2.3, "lower_mark_eV": -3.6, "upper_mark_eV": -0.5}}, "states_at_the_fermi_level_per_eV_per_atom": 0.98, "mean_states_per_eV_per_atom_in_ranges_from_the_fermi_level": {"−1.5 to 0 eV": 1.18, "−0.3 to 0 eV": 1.15, "0 to 0.3 eV": 0.94, "0 to 1.5 eV": 0.86}, "shares_at_the_fermi_level_percent": {"Fe 3d": 54, "Ti 3d": 16, "Sc 3d": 14, "the rest": 17}, "states_at_the_fermi_level_per_eV_per_atom_of_its_element": {"Sc 3d": 0.54, "Ti 3d": 0.61, "Fe 3d": 1.06}}, "ground_state": {"method": "r²SCAN", "program": "our DFT code", "energy_above_hull_meV_per_atom": 138, "magnetic_order": "ferrimagnetic"}, "notes_on_the_results": {"notes": ["Within 1.5 eV of the Fermi level the density of states, per eV and atom and averaged over about 0.1 eV, is highest (1.69) at +1.45 eV. Within 1.5 eV of the Fermi level it is lowest (0.46) at +1.05 eV."]}, "run_times": {"this_property": ["Our DFT code, r²SCAN single point with density of states (4 atoms, 726 k-points, 4,851-point k-mesh for the density of states, spin-polarised): 61 s on 4 vCPUs (Intel Xeon)."]}}